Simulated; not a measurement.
{"formula": "K2TlUCl6", "space_group": "C2/m", "property": "magnetic ground state among collinear orders", "method": {"name": "r²SCAN+U (U = 1 eV on uranium)", "program": "dft", "known_error": "On oxides and halides of Ce and uranium we have tested it on only two measured magnets, which are too few to give its error."}, "notes": ["The moments are spins alone, and a site's is that within a sphere whose radius is about 0.4 of its atom's shortest bond.", "The values with spin–orbit coupling rest on a further run, with no atom moved and the spins started along c. All the others leave it out. A small change in an actinide's spin doesn't show that the coupling matters little.", "The moments on uranium are the spins alone, without the orbital moment, which opposes the spin and is usually as large or larger. The real moments on uranium, and their order, may be quite different, or they may vanish.", "In our tests on UO₂, CeO₂ and CeF₃, the gap in r²SCAN+U was about 1 to 3 eV too narrow (against the measured gaps in Chen and Kaltsoyannis, J. Phys. Chem. C 126, 11426, 2022; Lukens et al., Chemical Science, 2023; and Itoh et al., Journal of Luminescence, 2009).", "With spin–orbit coupling a gap in r²SCAN+U is usually too narrow, so it needn't be nearer the real one than the gap without."], "caution": "Some of these results are doubtful; see the notes after them.", "values": {"magnetic_order": "ferromagnetic", "kind_of_order_is_decided_in_this_method": false, "net_moment_μB_per_formula_unit": 3.0, "magnetisation_T": 0.1, "site_moments_μB": {"U": 2.71}, "with_spin_orbit": {"sizes_of_spin_moments_μB": {"U": 2.59}, "net_spin_moment_μB_per_formula_unit": 2.9}, "without_it_on_the_same_k_points": {"sizes_of_spin_moments_μB": {"U": 2.71}, "net_spin_moment_μB_per_formula_unit": 3.0}, "list_of_orders": [{"order": "spins opposed in all of the U–U pairs at 7.79 Å and all at 7.91 Å", "energy_meV_per_magnetic_atom": -0.2}, {"order": "spins opposed in half of the U–U pairs at 7.79 Å and all at 7.91 Å", "energy_meV_per_magnetic_atom": -0.2}, {"order": "spins opposed in all of the U–U pairs at 7.79 Å and none at 7.91 Å", "energy_meV_per_magnetic_atom": -0.2}, {"order": "spins opposed in none of the U–U pairs at 7.79 Å and all at 7.91 Å", "energy_meV_per_magnetic_atom": -0.2}, {"order": "parallel spins", "energy_meV_per_magnetic_atom": 0}]}, "structure": {"cell": {"a": 13.419, "b": 7.933, "c": 7.913, "beta": 124.02}, "sites": [["K", "4i", 0.2486, 0, 0.7114], ["Tl", "2a", 0, 0, 0], ["U", "2d", 0, 0.5, 0.5], ["Cl", "4i", 0.2765, 0, 0.1314], ["Cl", "8j", 0.0816, 0.2587, 0.3523]], "relaxed_in": "r²SCAN+U (U = 1 eV on uranium)", "starting_structure": "a calculated one from the Alexandria database"}, "ground_state": {"method": "r²SCAN+U", "program": "dft", "energy_above_hull_meV_per_atom": 63}, "notes_on_the_results": {"notes": ["By their coarse meshes of k-points, the list's energies can be several meV off.", "The magnetic order is undecided, since the lowest states are too close to rank with confidence. One of them has opposed spins and no net moment, and the values are for another. The spins lie 7.8 Å or more apart and hardly couple, so they would be paramagnetic at all but the lowest temperatures.", "This is the lowest state found from seven collinear starts. The list's distances and energies, per U, are from rougher runs with fewer k-points, on the structure relaxed from parallel spins. With the full k-points, and relaxed only where that promised a gain, the best other state lies within 0.1 meV per U of it. The gap depends on the order: in r²SCAN+U and on the same k-points, another state, with opposed spins and no net moment, has a gap that is 0.12 eV wider. The list leaves out further states, from −0.2 up.", "The electrons with a U may settle in several states, and this is the lowest that a search found in this cell."]}}